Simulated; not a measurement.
{"formula": "CsCuCl2F", "space_group": "Fmmm", "property": "band gap", "method": {"name": "HSE06, without phonons or spin–orbit coupling", "program": "dft", "known_error": "In our tests on 44 magnetic insulators of 3d metals, HSE06 missed the measured gap, mostly an edge of absorption, by 0.7 eV on average, and was usually too wide."}, "notes": ["Whether the gap is direct is judged in the zone of the magnetic cell, which is twice as large as the crystal's primitive cell and folds its bands.", "Excitations within a partly filled d shell can absorb light far below this gap.", "The remaining notes are on the crystal's structure and ground state.", "r²SCAN+rVV10 can choose the wrong magnetic order, or give one to a crystal that really has none."], "values": {"band_gap_eV": 2.63, "gap_type": "direct", "least_direct_gap_eV": 2.63, "sizes_of_the_largest_moments_within_atomic_spheres_μB": {"Cu": 0.71}}, "structure": {"cell": {"a": 9.414, "b": 9.903, "c": 9.973}, "sites": [["Cs", "8f", 0.25, 0.25, 0.25], ["Cu", "4a", 0, 0, 0], ["Cu", "4b", 0, 0, 0.5], ["Cl", "8g", 0.2467, 0, 0], ["Cl", "8h", 0, 0.2228, 0], ["F", "8i", 0, 0, 0.3167]], "relaxed_in": "r²SCAN+rVV10", "starting_structure": "a calculated one, made by putting other elements into a structure from the Materials Project or the Crystallography Open Database and relaxing it with the learned potential PET-OMat"}, "ground_state": {"method": "r²SCAN+rVV10", "program": "dft", "energy_above_hull_meV_per_atom": 51, "band_gap_eV": 0.75, "magnetic_order": "antiferromagnetic"}, "notes_on_the_results": {"notes": ["The remaining notes are on the crystal's structure and ground state.", "The crystal's relaxation began in space group I4/mmm with 10 atoms in the primitive cell, and didn't keep that symmetry."]}, "run_times": {"this_property": ["HSE06 single point with band energies (20 atoms, 3×3×3 k-mesh, bands at 4 k-points, spin-polarised): 82 s on 16 vCPUs (Intel Xeon)."]}}